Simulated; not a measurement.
{"formula": "BaLa2IrO6(O2)", "space_group": "P2/m", "property": "Mössbauer parameters", "of": {"nucleus": "193Ir"}, "method": {"name": "r²SCAN", "program": "dft", "known_error": "These runs use the DFT code's usual PAW data, as the ground state did."}, "notes": ["The hyperfine field rests on the calculated magnetic order, leaves out its orbital and dipolar parts, which can be as large, and isn't given as a value. It has hardly been tested at this nucleus, and may be several times off.", "Spin–orbit coupling is left out, which can move the gradients at and beside Ir. In our tests it moved some heavy elements' by next to nothing, and Bi's in Bi₂Se₃ by over half.", "The gradients are those of the magnetic state, whose order, uneven filling of the orbitals or slight distortion can give a site a gradient or an asymmetry that the structure's symmetry forbids.", "The gradient at Ir depends on how its open d shell is filled, which spin–orbit coupling, left out here, can change. In our tests on four salts of Fe with nearly degenerate d orbitals, the splittings were mostly 1.6 to 3 times too large.", "The remaining notes are on the crystal's structure and ground state.", "With spin–orbit coupling a gap in r²SCAN is usually too narrow, so it needn't be nearer the real one than the gap without.", "The magnetic orders were compared without spin–orbit coupling, which is strong on Ir, and can change which is lowest.", "r²SCAN can choose the wrong magnetic order, or give one to a crystal that really has none."], "caution": "The crystal's structure or ground state is in some doubt; see the notes after the results.", "values": {"sites": {"Ir": {"isomer_shift_mm_per_s": 0.86, "quadrupole_splitting_mm_per_s": 0.94, "Vzz_1e21_V_per_m2": 6.07, "asymmetry": 0.1, "Vzz_axis": "at 68° to its shortest bond (to O)", "contact_hyperfine_field_T": null}}}, "structure": {"cell": {"a": 4.39, "b": 5.42, "c": 7.226, "beta": 107.24}, "sites": [["Ba", "1a", 0, 0, 0], ["La", "2n", 0.3352, 0.5, 0.7004], ["Ir", "1g", 0.5, 0, 0.5], ["O", "2m", 0.3911, 0, 0.742], ["O", "2n", 0.167, 0.5, 0.001], ["O", "4o", 0.2081, 0.2632, 0.3864]], "relaxed_in": "r²SCAN", "starting_structure": "a calculated one from the Alexandria database"}, "ground_state": {"method": "r²SCAN", "program": "dft", "energy_above_hull_meV_per_atom": 44, "magnetic_order": "antiferromagnetic"}, "notes_on_the_results": {"notes": ["The parameters are for atoms at rest. Velocities are for the γ ray of 73 keV. The splitting has the sign of eQVzz, for the ground level's tabulated quadrupole moment Q of +751 mb (Stone, IAEA, INDC(NDS)-0833, 2021).", "At Ir the calculation gives a contact hyperfine field of size 79.4 T.", "By Löwdin's projections in the DFT code, Ir's d orbitals hold 6.59 electrons, and dxy + dx²−y² − (dxz + dyz)/2 − dz² is −0.07, with z along the axis of Vzz. These counts move charge from anions to cations, so they compare only between sites with like neighbours, and to about 0.03 electron. A positive imbalance makes Vzz more positive, but uneven p orbitals, which aren't counted, often outweigh it.", "The isomer shift is against Ir metal, from the density at the nucleus by a straight line that is fitted to the measured shifts of 7 sites. So few sites make the known error itself unsure, and five of them are complex ions, which we calculated in salts of our own choice.", "The remaining notes are on the crystal's structure and ground state.", "Without a U, the gap in r²SCAN of a compound with moments on an open d shell can be several times too narrow."]}, "run_times": {"this_property": ["r²SCAN single point with electric field gradients (24 atoms, 128 k-points, spin-polarised): 78 s on 4 vCPUs (Intel Xeon).", "r²SCAN single point (24 atoms, 128 k-points, spin-polarised): 31 s on 16 vCPUs (AMD EPYC).", "Together these used 13 vCPU-minutes."]}}